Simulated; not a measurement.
{"formula": "Nb2RuIr", "space_group": "P4/mmm", "property": "optical response and colour of a metal", "method": {"name": "r²SCAN", "program": "dft", "known_error": "In our tests on 21 metals, its reflectance near 633 nm missed the measured one by 4 percentage points in the median, but by 19 to 28 in copper, TiN and AuAl₂, and in an earlier test by 38 in VN."}, "notes": ["The spectrum is that of independent particles, without local fields or spin–orbit coupling. The free electrons' damping isn't calculated, but taken as 0.1 eV. The transitions between bands are smeared by 0.1 eV, and their lifetimes, which would smooth peaks and dips, are left out.", "A reflectance is a flat surface's at normal incidence, and the colour is that of its mirror reflection in daylight. They and ε are means over polarisations. The film is free-standing and has that mean ε, and the sunlight is AM1.5G. The sphere is far smaller than the wavelength, and a value for a range is a mean over photon energy.", "The lowest plasmon is taken as the first energy at which ε₁ rises through zero with an ε₂ under 2, or under 5 if that zero is sharp. The strongest peak of energy loss can lie far higher. Over 8 eV ε₁ often grazes zero, so the plasmon can be many eV wide, and another zero could have counted. Its energy hasn't been tested against measurement."], "values": {"unscreened_plasma_energy_of_free_electrons_eV": 7.42, "polarisation_of_plasmon_and_onset": "none, as they are those of the mean ε", "lowest_plasmon_eV": 12.81, "interband_onset_eV": null, "reflectance_percent": {"450 nm": 62, "550 nm": 61, "633 nm": 58, "650 nm": 57}, "permittivity_at_633_nm": {"ε1": 16, "ε2": 35}, "interband_ε2": {"0.5 eV": 44, "0.75 eV": 16, "1 eV": 11, "1.25 eV": 9.2, "1.5 eV": 12, "2 eV": 36, "3 eV": 26, "5 eV": 15}, "colour_CIELAB": {"L*": 82, "a*": -2, "b*": -1, "C*": 2}, "sunlight_absorbed_by_an_opaque_piece_percent": 35, "daylight_through_a_10_nm_film_percent": 11, "width_of_hyperbolic_range_eV": 0.0, "absorption_of_a_small_sphere_in_water_um2_per_um3": {"400 to 700 nm": 7.8, "700 to 1350 nm": 5.8}, "mean_interband_ε2_from_800_to_2500_nm": 15}, "structure": {"cell": {"a": 4.142, "c": 3.693}, "sites": [["Nb", "2e", 0, 0.5, 0.5], ["Ru", "1a", 0, 0, 0], ["Ir", "1c", 0.5, 0.5, 0]], "relaxed_in": "r²SCAN", "starting_structure": "a calculated one from the Alexandria database"}, "ground_state": {"method": "r²SCAN", "program": "dft", "energy_above_hull_meV_per_atom": 83, "magnetic_order": "none"}, "notes_on_the_results": {"notes": ["The mean ε₁ first rises through zero at 1.41 eV, but with an ε₂ of 12 that is too damped to count as a plasmon. The lowest zero that is sharp, or has little loss, is the plasmon at 12.81 eV.", "Up to 8 eV, the mean ε₂ of the transitions between bands has a local peak of 37 at 2.2 eV. It is already over 1 at 0.3 eV, the lowest energy that is looked at, so no onset is given. A clear window, in which it stays under 1 just above the plasmon, is looked for only where the plasmon lies under 5 eV.", "At 633 nm, depending on the polarisation, it reflects 60% across c and 55% along c, a contrast of 5 points.", "Between 0.5 and 5 eV, a small sphere of it in water absorbs with its most prominent peak at 1.40 eV, where its cross-section for each volume is 11 μm² per μm³ and ε is −3.5 + 12i for the polarisation that absorbs most. By 5 eV that cross-section has risen further, to 35. The sphere's plasmon needs ε₁ near −3.5 and a small ε₂.", "From 2.37 eV to 2.98 eV, ε₁ is negative for one polarisation and positive for another, and that is the widest of several such stretches. But to count as hyperbolic it has to be larger in size than ε₂ in both, and no such range is 0.05 eV wide. Within that stretch it comes nearest at 2.47 eV, where ε is −3.9 + 37i across c and 3.1 + 32i along c."]}, "run_times": {"this_property": ["r²SCAN single point with independent-particle optics (4 atoms, 896 k-points, 448-point k-mesh for the optics, 72 bands, k·p interpolation between the k-points): 28 s on 4 vCPUs (AMD EPYC)."]}}